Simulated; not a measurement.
{"formula": "Pd7SnSb2As2", "space_group": "I4/mmm", "property": "Mössbauer parameters", "of": {"nucleus": "119Sn"}, "method": {"name": "r²SCAN", "program": "dft", "known_error": "In our tests its isomer shifts missed 27 measured ones by 0.12 mm/s on average, and its splittings were typically a quarter off, and too large for tin(II)."}, "notes": ["The parameters are for atoms at rest. Velocities are for the γ ray of 23.87 keV. The splitting has the sign of eQVzz, for the excited level's tabulated quadrupole moment Q of −132 mb (Stone, IAEA, INDC(NDS)-0833, 2021).", "The isomer shift is against CaSnO₃ or SnO₂, from the density at the nucleus by a straight line that is fitted to the measured shifts of 27 sites. How well it ranks similar crystals hasn't been tested.", "Spin–orbit coupling is left out, which can move the gradients at and beside Sn and Sb. In our tests it moved some heavy elements' by next to nothing, and Bi's in Bi₂Se₃ by over half."], "structure": {"cell": {"a": 3.907, "c": 30.433}, "sites": [["Pd", "2a", 0, 0, 0], ["Pd", "4e", 0, 0, 0.1986], ["Pd", "8g", 0, 0.5, 0.0691], ["Sn", "2b", 0, 0, 0.5], ["Sb", "4e", 0, 0, 0.2863], ["As", "4e", 0, 0, 0.1178]], "relaxed_in": "r²SCAN", "starting_structure": "a calculated one from the Alexandria database"}, "values": {"sites": {"Sn": {"isomer_shift_mm_per_s": 1.68, "quadrupole_splitting_mm_per_s": -0.26, "Vzz_1e21_V_per_m2": 3.2, "asymmetry": 0, "Vzz_axis": "along c"}}}, "ground_state": {"method": "r²SCAN", "program": "dft", "energy_above_hull_meV_per_atom": 53, "magnetic_order": "none"}, "notes_on_the_results": {"notes": ["By Löwdin's projections, Sn's valence shell holds 1.43 s and 2.64 p electrons, of which the p orbital along the axis of Vzz holds 0.90 electrons, and the two across it 0.87 each on average. These counts move charge from anions to cations, so they compare only between sites with like neighbours, and to about 0.03 electron. In our tests an imbalance of under 0.2 electron followed the gradient poorly. In a few test crystals an s electron was worth about +3.6 mm/s of shift, and a p electron −0.4."]}, "run_times": {"this_property": ["r²SCAN single point with electric field gradients (12 atoms, 1,024 k-points): 18 s on 16 vCPUs (Intel Xeon).", "r²SCAN single point with electric field gradients (12 atoms, 400 k-points): 13 s on 4 vCPUs (AMD EPYC).", "r²SCAN single point (12 atoms, 400 k-points): 20 s on 4 vCPUs (AMD EPYC).", "Together these used 7.0 vCPU-minutes."]}}